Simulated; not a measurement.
{"formula": "Rb2LiGdF6", "space_group": "Fm-3m", "property": "relaxed structure and formation energy", "method": {"name": "r²SCAN", "program": "dft", "known_error": "On oxides and halides in our tests, it missed measured formation enthalpies by 0.07 eV per atom and volumes by 1% on average. Its competing phases and elements may have used any of our builds. Put on one zero, their energies agreed within 0.13 meV per atom in nine of ten, but about one magnetic run in fifty ended in another state."}, "notes": ["A learned potential took the relaxation's first steps, and DFT finished it. No distortion of lower symmetry was looked for, except any that an order of spins or orbitals brings, so the crystal may be unstable against one.", "The hull is built from a list of measured and predicted phases of these elements, in the same method. Most of those were relaxed by a learned potential and then loosely by DFT, which in a few left the potential's cell as it was.", "The formation energy is relative to bcc Rb, bcc Li, ferromagnetic hcp Gd and F₂ molecules.", "Our list of phases has no other structure of this formula, so none was compared.", "The gap of a halide in r²SCAN is typically 25 to 35% too narrow, by our tests.", "r²SCAN can choose the wrong magnetic order, or give one to a crystal that really has none."], "caution": "Some of these results are doubtful; see the notes after them.", "structure": {"cell": {"a": 8.593}, "sites": [["Rb", "8c", 0.25, 0.25, 0.25], ["Li", "4a", 0, 0, 0], ["Gd", "4b", 0.5, 0.5, 0.5], ["F", "24e", 0.243, 0, 0]], "relaxed_in": "r²SCAN", "before_relaxation": {"source": "a guess, made by putting other elements into another crystal's structure, and relaxing or resizing it with learned potentials", "space_group": "Fm-3m", "cell": {"a": 8.558}, "sites": [["Rb", "8c", 0.25, 0.25, 0.25], ["Li", "4a", 0, 0, 0], ["Gd", "4b", 0.5, 0.5, 0.5], ["F", "24e", 0.242, 0, 0]]}}, "values": {"formation_energy_eV_per_atom": -3.546, "energy_above_hull_meV_per_atom": 47, "cohesive_energy_eV_per_atom": 4.78, "band_gap_eV": 6.22, "gap_is_direct": false, "least_direct_gap_eV": 6.94, "density_g_per_cm3": 4.7, "volume_Å3_per_atom": 15.86, "magnetic_order": "ferromagnetic", "kind_of_order_is_decided_in_this_method": false, "net_moment_μB_per_formula_unit": 7.0, "dimensions_of_bonding": 3, "is_polar": false, "nearest_neighbours_Å": {"Li–F": 2.09, "Gd–F": 2.21, "Rb–F": 3.04}, "neighbours": {"Rb": "12 F at 3.04 Å [RbF₁₂ cuboctahedron]", "Li": "6 F at 2.09 Å [LiF₆ octahedron]", "Gd": "6 F at 2.21 Å [GdF₆ octahedron]", "F": "1 Li at 2.09 Å, 1 Gd at 2.21 Å and 4 Rb at 3.04 Å"}, "shortest_distances_of_other_pairs_Å": {"Rb–Li": 3.72, "Rb–Gd": 3.72}, "lowest_mixture_of_other_formulas": [{"formula": "Rb2GdF5", "space_group": "Pnma", "share_of_atoms": 0.8, "formation_energy_eV_per_atom": -3.698, "structure_is_by_analogy": true}, {"formula": "LiF", "space_group": "Fm-3m", "share_of_atoms": 0.2, "formation_energy_eV_per_atom": -3.171, "structure_is_from": "the Materials Project"}], "energy_above_that_mixture_meV_per_atom": 47}, "notes_on_the_results": {"notes": ["The lowest orders that were compared lie within 1 meV per magnetic atom of each other, so in this method the crystal would order only below about 10 K, if at all, unless other pairs of spins couple more strongly.", "Through its 6 F, Li shares corners with 6 Gd. Through its 6 F, Gd shares corners with 6 Li. That count leaves out Rb.", "The relaxed crystal is itself among the listed phases, one built by analogy with a form of Rb₂LiYF₆.", "The magnetic order is undecided, since the lowest states are too close to rank with confidence.", "The band gap runs from the top of the valence bands at a point near k = (0.33, 0.33, 0) in the majority spin to the bottom of the conduction bands at Γ in the other. The least direct gap within one spin lies at Γ. Here k is in the reciprocal axes of the conventional cell."]}, "run_times": {"relaxation_and_ground_state": ["The learned potential PET-OMat, first guess at the structure, which DFT may not use (10 atoms): 9 s on 4 vCPUs (Intel Xeon).", "r²SCAN single point, 5 runs (spin-polarised): from 9 s (10 atoms, 4×4×4 k-mesh) to 17 s (20 atoms, 32 k-points, light settings) on 4 vCPUs (Intel Xeon), summing to 67 s.", "r²SCAN single point (20 atoms, 108 k-points, spin-polarised): 5 s on 16 vCPUs (AMD EPYC).", "r²SCAN relaxation (10 atoms, 4×4×4 k-mesh, spin-polarised, 5 steps): 17 s on 4 vCPUs (Intel Xeon).", "r²SCAN single point with band energies, 2 runs (10 atoms, 6×6×6 k-mesh, spin-polarised): 15 s (bands at 33 k-points) and 17 s (bands at 13 k-points) on 4 vCPUs (Intel Xeon).", "Together these used 9.7 vCPU-minutes."]}}